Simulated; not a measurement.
{"formula": "SrLa3Ru", "space_group": "Pm-3m", "property": "relaxed structure and formation energy", "method": {"name": "r²SCAN", "program": "dft", "known_error": "On alloys and other crystals with few anions or none in our tests, it missed measured formation enthalpies by 0.05 eV per atom and volumes by 1.5% on average. Its competing phases and elements may have used any of our builds. Put on one zero, their energies agreed within 0.13 meV per atom in nine of ten, but about one magnetic run in fifty ended in another state."}, "notes": ["A learned potential took the relaxation's first steps, and DFT finished it. No distortion of lower symmetry was looked for, except any that an order of spins or orbitals brings, so the crystal may be unstable against one.", "The hull is built from a list of measured and predicted phases of these elements, in the same method. Most of those were relaxed by a learned potential and then loosely by DFT, which in a few left the potential's cell as it was.", "In our tests the cohesive energies of 22 transition metals missed by 0.4 eV per atom on average, and a compound carries its elements' errors in proportion.", "The states at the Fermi level are averaged over about 0.1 eV.", "The formation energy is relative to fcc Sr (ferromagnetic in r²SCAN, unlike the real metal; the moments lower that metal by about 8 meV per Sr atom), double hcp La and hcp Ru."], "structure": {"cell": {"a": 5.716}, "sites": [["Sr", "1a", 0, 0, 0], ["La", "3c", 0, 0.5, 0.5], ["Ru", "1b", 0.5, 0.5, 0.5]], "relaxed_in": "r²SCAN", "before_relaxation": {"source": "a calculated one from the Open Quantum Materials Database", "space_group": "Pm-3m", "cell": {"a": 5.711}, "sites": [["Sr", "1a", 0, 0, 0], ["La", "3c", 0, 0.5, 0.5], ["Ru", "1b", 0.5, 0.5, 0.5]]}}, "values": {"formation_energy_eV_per_atom": -0.152, "energy_above_hull_meV_per_atom": 65, "cohesive_energy_eV_per_atom": 4.13, "band_gap_eV": 0.0, "states_at_fermi_level_per_eV_per_atom": 0.8, "unenhanced_sommerfeld_coefficient_mJ_per_K2_per_mol_of_atoms": 1.88, "density_g_per_cm3": 5.38, "volume_Å3_per_atom": 37.35, "magnetic_order": "none", "dimensions_of_bonding": 3, "is_polar": false, "nearest_neighbours_Å": {"La–Ru": 2.86, "Sr–La": 4.04}, "neighbours": {"Sr": "12 La at 4.04 Å [cuboctahedron]", "La": "2 Ru at 2.86 Å (180° apart), 4 Sr at 4.04 Å and 8 La at 4.04 Å", "Ru": "6 La at 2.86 Å [octahedron]"}, "lowest_mixture_of_other_formulas": [{"formula": "La4Ru", "space_group": "I4_1/amd", "share_of_atoms": 0.5, "formation_energy_eV_per_atom": -0.244, "structure_is_from": "Alexandria"}, {"formula": "La2Ru", "space_group": "Pnma", "share_of_atoms": 0.3, "formation_energy_eV_per_atom": -0.319, "structure_is_from": "OQMD"}, {"formula": "Sr", "share_of_atoms": 0.2}], "energy_above_that_mixture_meV_per_atom": 65}, "notes_on_the_results": {"notes": ["Another structure of this formula, one from Alexandria in space group Cmmm, lies 11 meV per atom below the crystal. That structure has a formation energy of −0.163 eV per atom and 38.0 Å³ per atom, and is listed with 10 atoms in its primitive cell. On its own mesh of k-points, that structure's gap is zero in r²SCAN.", "No lower state came from starting with parallel spins."]}, "run_times": {"relaxation_and_ground_state": ["The learned potential PET-MAD, first guess at the structure, which DFT may not use (5 atoms): 11 s on 4 vCPUs (AMD EPYC).", "r²SCAN single point, 4 runs (5 atoms): from 5 s (256 k-points, light settings) to 15 s (256 k-points, spin-polarised, light settings) on 4 vCPUs, summing to 36 s.", "r²SCAN relaxation, 2 runs (5 atoms, 4 steps): 11 s (500 k-points) and 17 s (256 k-points) on 4 vCPUs.", "r²SCAN single point with band energies (5 atoms, 256 k-points, bands at 55 k-points): 16 s on 4 vCPUs (Intel Xeon).", "Together these used 6.1 vCPU-minutes."]}}